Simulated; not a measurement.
{"series": "Hf0.5Zr0.5O2 with 2n Gd on cation sites and n anion vacancies, in a cell of 32 formula units, as a (111) film at 0% strain", "what_changes": "the number n", "about": "These values are gathered from the members' own records, and the series may have further members that aren't given here. A pair of members is compared in the methods that have both. The methods disagree on it if two put it in opposite orders, each by more than any stated margin, and it's otherwise too close to tell if one is within that margin. Signs are counted likewise. A percentage is null where the mean size is within the margin. Agreement between methods doesn't show that they're right.", "quantities": [{"quantity": "the monoclinic (P2₁/c) phase's energy over that of the polar phase in the film's named orientation, in meV per formula unit", "methods_and_checks": ["DFT, from structures that the learned potential PET-MAD proposed. Each semilocal functional has its own relaxations, and any other method is a single point on those of r²SCAN+rVV10. A film is a bulk cell, strained from its own composition's stress-free polar phase. This phase takes its lowest orientation on that plane in r²SCAN+rVV10, while the polar one that it's set against isn't turned. The other methods mostly keep that orientation, which needn't be their lowest. The nearest checks against measurements follow, for r²SCAN+rVV10. The tetragonal phase's energy over the monoclinic's at 0 K, against the heats of that change in hot HfO2 and ZrO2: 28% too high on 2 values (mark 30%); the change is 98% off. This missed our marks. Whether the dopants with which one lab found a high remanent polarisation (Y, La, Sr, Ba, Nd, Sm and Er) favour polar over monoclinic HfO2, at 6.25%, more than those with a low one (Al, Ga, In, Mg, Co and Ni): 42 of 42 pairs go the right way. This met our marks. The order within either group wasn't tested. Which way HfO2's phases move with more Y, Sr, Ba, Mg or Ce, against experiment: 5 of 6 go the right way. This met our marks. The wrong one is Mg's."], "members": [{"member": "n = 0 (Hf16Zr16O64)", "note": "Its own record lists a doubt. The cell that is listed as the monoclinic phase is strongly distorted, and lies 31% of the way to the tetragonal phase.", "r²SCAN": 26.6, "PBEsol": 36.9, "LDA": 59.2, "HSE06": 13.2}, {"member": "n = 1 (Hf15Zr15Gd2O63)", "r²SCAN+rVV10": 79.2, "r²SCAN": 77.7, "PBEsol": 70.4, "LDA": 75.9, "HSE06": 88.1}, {"member": "n = 2 (Hf14Zr14Gd4O62)", "note": "Its own record lists a doubt. The cell that is listed as the monoclinic phase is strongly distorted, and lies 27% of the way to the polar phase.", "r²SCAN": 76.5, "PBEsol": 73.1, "LDA": 79.3, "HSE06": 87.0}]}, {"quantity": "the tetragonal (P4₂/nmc) phase's energy over that of the polar phase in the film's named orientation, in meV per formula unit", "methods_and_checks": ["DFT, from structures that the learned potential PET-MAD proposed. Each semilocal functional has its own relaxations, and any other method is a single point on those of r²SCAN+rVV10. A film is a bulk cell, strained from its own composition's stress-free polar phase. This phase takes its lowest orientation on that plane in r²SCAN+rVV10, while the polar one that it's set against isn't turned. The other methods mostly keep that orientation, which needn't be their lowest. The nearest checks against measurements follow, for r²SCAN+rVV10. The tetragonal phase's energy over the monoclinic's at 0 K, against the heats of that change in hot HfO2 and ZrO2: 28% too high on 2 values (mark 30%); the change is 98% off. This missed our marks. Whether the dopants with which one lab found a high remanent polarisation (Y, La, Sr, Ba, Nd, Sm and Er) favour polar over monoclinic HfO2, at 6.25%, more than those with a low one (Al, Ga, In, Mg, Co and Ni): 42 of 42 pairs go the right way. This met our marks. The order within either group wasn't tested. Which way HfO2's phases move with more Y, Sr, Ba, Mg or Ce, against experiment: 5 of 6 go the right way. This met our marks. The wrong one is Mg's."], "members": [{"member": "n = 0 (Hf16Zr16O64)", "r²SCAN+rVV10": 54.5, "r²SCAN": 56.8, "PBEsol": 51.3, "LDA": 40.9, "HSE06": 54.7}, {"member": "n = 1 (Hf15Zr15Gd2O63)", "note": "Its own record lists a doubt. The cell that is listed as tetragonal is so only on average. It has distorted with the cell's own period, and only 46% of the Hf and Zr that could have eight bonds keep them. An undistorted tetragonal phase would lie higher.", "r²SCAN": 19.7, "PBEsol": 15.2, "LDA": 3.9, "HSE06": 17.7}, {"member": "n = 2 (Hf14Zr14Gd4O62)", "note": "In r²SCAN+rVV10 the tetragonal cell is nearer to the cubic phase than to the tetragonal one. Its own record lists a doubt. The cell that is listed as tetragonal is so only on average. It has distorted with the cell's own period, and only 52% of the Hf and Zr that could have eight bonds keep them. An undistorted tetragonal phase would lie higher.", "r²SCAN": -15.0, "PBEsol": -20.6, "LDA": -35.8, "HSE06": -16.4}]}, {"quantity": "the best-oriented polar phase's energy over that of the polar phase in the film's named orientation, in meV per formula unit", "methods_and_checks": ["DFT, from structures that the learned potential PET-MAD proposed. Each semilocal functional has its own relaxations, and any other method is a single point on those of r²SCAN+rVV10. A film is a bulk cell, strained from its own composition's stress-free polar phase. This phase takes its lowest orientation on that plane in r²SCAN+rVV10, while the polar one that it's set against isn't turned. The other methods mostly keep that orientation, which needn't be their lowest. The nearest checks against measurements follow, for r²SCAN+rVV10. The tetragonal phase's energy over the monoclinic's at 0 K, against the heats of that change in hot HfO2 and ZrO2: 28% too high on 2 values (mark 30%); the change is 98% off. This missed our marks. Whether the dopants with which one lab found a high remanent polarisation (Y, La, Sr, Ba, Nd, Sm and Er) favour polar over monoclinic HfO2, at 6.25%, more than those with a low one (Al, Ga, In, Mg, Co and Ni): 42 of 42 pairs go the right way. This met our marks. The order within either group wasn't tested. Which way HfO2's phases move with more Y, Sr, Ba, Mg or Ce, against experiment: 5 of 6 go the right way. This met our marks. The wrong one is Mg's."], "members": [{"member": "n = 0 (Hf16Zr16O64)", "r²SCAN+rVV10": 0.0, "r²SCAN": 0.0, "PBEsol": 0.0, "LDA": 0.0, "HSE06": 0.0}, {"member": "n = 1 (Hf15Zr15Gd2O63)", "r²SCAN+rVV10": 0.0, "r²SCAN": 0.0, "PBEsol": 0.0, "LDA": 0.0, "HSE06": 0.0}, {"member": "n = 2 (Hf14Zr14Gd4O62)", "r²SCAN+rVV10": 0.0, "r²SCAN": 0.0, "PBEsol": 0.0, "LDA": 0.0, "HSE06": 0.0}], "agreement": {"margin": 2.0, "all methods": {"on_each_member's_sign": {"agree": 0, "disagree": 0, "too_close_to_tell": 3}, "on_each_pair's_order": {"agree": 0, "disagree": 0, "too_close_to_tell": 3}}, "r²SCAN against r²SCAN+rVV10": {"on_each_member's_sign": {"agree": 0, "disagree": 0, "too_close_to_tell": 3}, "on_each_pair's_order": {"agree": 0, "disagree": 0, "too_close_to_tell": 3}, "mean_difference": 0.0, "mean_absolute_difference_as_percent_of_the_mean_size": null, "mean_absolute_difference_in_changes_between_members_as_percent_of_their_mean_size": null}, "PBEsol against r²SCAN+rVV10": {"on_each_member's_sign": {"agree": 0, "disagree": 0, "too_close_to_tell": 3}, "on_each_pair's_order": {"agree": 0, "disagree": 0, "too_close_to_tell": 3}, "mean_difference": 0.0, "mean_absolute_difference_as_percent_of_the_mean_size": null, "mean_absolute_difference_in_changes_between_members_as_percent_of_their_mean_size": null}, "LDA against r²SCAN+rVV10": {"on_each_member's_sign": {"agree": 0, "disagree": 0, "too_close_to_tell": 3}, "on_each_pair's_order": {"agree": 0, "disagree": 0, "too_close_to_tell": 3}, "mean_difference": 0.0, "mean_absolute_difference_as_percent_of_the_mean_size": null, "mean_absolute_difference_in_changes_between_members_as_percent_of_their_mean_size": null}, "HSE06 against r²SCAN+rVV10": {"on_each_member's_sign": {"agree": 0, "disagree": 0, "too_close_to_tell": 3}, "on_each_pair's_order": {"agree": 0, "disagree": 0, "too_close_to_tell": 3}, "mean_difference": 0.0, "mean_absolute_difference_as_percent_of_the_mean_size": null, "mean_absolute_difference_in_changes_between_members_as_percent_of_their_mean_size": null}}}, {"quantity": "the polar phase's gap, in eV", "methods_and_checks": ["DFT, from structures that the learned potential PET-MAD proposed. Each semilocal functional has its own relaxations, and any other method is a single point on those of r²SCAN+rVV10. A film is a bulk cell, strained from its own composition's stress-free polar phase. The gap counts a defect's level. The nearest checks against measurements follow. The HSE06 gap, against a film of Hf0.5Zr0.5O2: 6% too high on 1 value (mark 10%). This met our marks."], "members": [{"member": "n = 0 (Hf16Zr16O64)", "r²SCAN+rVV10": 4.58, "r²SCAN": 4.58, "PBEsol": 4.03, "LDA": 4.06, "HSE06": 5.72}, {"member": "n = 1 (Hf15Zr15Gd2O63)", "r²SCAN+rVV10": 3.77, "r²SCAN": 3.84, "PBEsol": 3.37, "LDA": 3.33, "HSE06": 4.87}, {"member": "n = 2 (Hf14Zr14Gd4O62)", "r²SCAN+rVV10": 4.14, "r²SCAN": 4.18, "PBEsol": 3.72, "LDA": 3.71, "HSE06": 5.27}], "agreement": {"margin": 0.03, "all methods": {"on_each_member's_sign": {"agree": 3, "disagree": 0}, "on_each_pair's_order": {"agree": 3, "disagree": 0}}, "r²SCAN against r²SCAN+rVV10": {"on_each_member's_sign": {"agree": 3, "disagree": 0}, "on_each_pair's_order": {"agree": 3, "disagree": 0}, "mean_difference": 0.0367, "mean_absolute_difference_as_percent_of_the_mean_size": 0.9, "mean_absolute_difference_in_changes_between_members_as_percent_of_their_mean_size": 8.6}, "PBEsol against r²SCAN+rVV10": {"on_each_member's_sign": {"agree": 3, "disagree": 0}, "on_each_pair's_order": {"agree": 3, "disagree": 0}, "mean_difference": -0.457, "mean_absolute_difference_as_percent_of_the_mean_size": 11.0, "mean_absolute_difference_in_changes_between_members_as_percent_of_their_mean_size": 18.5}, "LDA against r²SCAN+rVV10": {"on_each_member's_sign": {"agree": 3, "disagree": 0}, "on_each_pair's_order": {"agree": 3, "disagree": 0}, "mean_difference": -0.463, "mean_absolute_difference_as_percent_of_the_mean_size": 11.1, "mean_absolute_difference_in_changes_between_members_as_percent_of_their_mean_size": 11.1}, "HSE06 against r²SCAN+rVV10": {"on_each_member's_sign": {"agree": 3, "disagree": 0}, "on_each_pair's_order": {"agree": 3, "disagree": 0}, "mean_difference": 1.12, "mean_absolute_difference_as_percent_of_the_mean_size": 27.0, "mean_absolute_difference_in_changes_between_members_as_percent_of_their_mean_size": 4.9}}}, {"quantity": "the barrier to uniform reversal by the tetragonal structure, in meV per formula unit", "methods_and_checks": ["DFT, from structures that the learned potential PET-MAD proposed. Each semilocal functional has its own relaxations, and any other method is a single point on those of r²SCAN+rVV10. A film is a bulk cell, strained from its own composition's stress-free polar phase. A barrier is its top over the starting state, so it leaves out the larger climb from any lower structure on the way. Barriers have no measured values. The nearest checks against measurements follow, for r²SCAN+rVV10. The steepest slope of a uniform reversal's energy against its polarisation, on the route where it's least, against the coercive fields along c of (111) HfO2 films with Ce, Y or Zr: 7.7 times as large on 5 values (mark 50%). This missed our marks. Films switch by nuclei and moving walls."], "members": [{"member": "n = 0 (Hf16Zr16O64)", "r²SCAN+rVV10": 62.6, "r²SCAN": 61.4, "PBEsol": 59.5, "LDA": 57.6, "HSE06": 60.0}, {"member": "n = 1 (Hf15Zr15Gd2O63)", "r²SCAN+rVV10": 51.9, "r²SCAN": 51.6, "PBEsol": 48.5, "LDA": 44.7, "HSE06": 50.1}, {"member": "n = 2 (Hf14Zr14Gd4O62)", "note": "No value, as the reversed state relaxed to a structure nearer to the tetragonal phase."}], "agreement": {"margin": 2.0, "all methods": {"on_each_member's_sign": {"agree": 2, "disagree": 0}, "on_each_pair's_order": {"agree": 1, "disagree": 0}}, "r²SCAN against r²SCAN+rVV10": {"on_each_member's_sign": {"agree": 2, "disagree": 0}, "on_each_pair's_order": {"agree": 1, "disagree": 0}, "mean_difference": -0.75, "mean_absolute_difference_as_percent_of_the_mean_size": 1.3, "mean_absolute_difference_in_changes_between_members_as_percent_of_their_mean_size": 8.4}, "PBEsol against r²SCAN+rVV10": {"on_each_member's_sign": {"agree": 2, "disagree": 0}, "on_each_pair's_order": {"agree": 1, "disagree": 0}, "mean_difference": -3.25, "mean_absolute_difference_as_percent_of_the_mean_size": 5.7, "mean_absolute_difference_in_changes_between_members_as_percent_of_their_mean_size": 2.8}, "LDA against r²SCAN+rVV10": {"on_each_member's_sign": {"agree": 2, "disagree": 0}, "on_each_pair's_order": {"agree": 1, "disagree": 0}, "mean_difference": -6.1, "mean_absolute_difference_as_percent_of_the_mean_size": 10.7, "mean_absolute_difference_in_changes_between_members_as_percent_of_their_mean_size": 20.6}, "HSE06 against r²SCAN+rVV10": {"on_each_member's_sign": {"agree": 2, "disagree": 0}, "on_each_pair's_order": {"agree": 1, "disagree": 0}, "mean_difference": -2.2, "mean_absolute_difference_as_percent_of_the_mean_size": 3.8, "mean_absolute_difference_in_changes_between_members_as_percent_of_their_mean_size": 7.5}}}, {"quantity": "the barrier to uniform reversal across the cation planes, in meV per formula unit", "methods_and_checks": ["DFT, from structures that the learned potential PET-MAD proposed. Each semilocal functional has its own relaxations, and any other method is a single point on those of r²SCAN+rVV10. A film is a bulk cell, strained from its own composition's stress-free polar phase. A barrier is its top over the starting state, so it leaves out the larger climb from any lower structure on the way. Barriers have no measured values. The nearest checks against measurements follow, for r²SCAN+rVV10. The steepest slope of a uniform reversal's energy against its polarisation, on the route where it's least, against the coercive fields along c of (111) HfO2 films with Ce, Y or Zr: 7.7 times as large on 5 values (mark 50%). This missed our marks. Films switch by nuclei and moving walls."], "members": [{"member": "n = 0 (Hf16Zr16O64)", "r²SCAN+rVV10": 151.6, "r²SCAN": 164.3, "PBEsol": 155.5, "LDA": 154.0, "HSE06": 182.9}, {"member": "n = 1 (Hf15Zr15Gd2O63)", "r²SCAN+rVV10": 144.0, "r²SCAN": 154.6, "PBEsol": 145.6, "LDA": 144.9, "HSE06": 171.2}, {"member": "n = 2 (Hf14Zr14Gd4O62)", "r²SCAN+rVV10": 167.3, "r²SCAN": 175.4, "PBEsol": 164.8, "LDA": 166.3, "HSE06": 192.1}], "agreement": {"margin": 2.0, "all methods": {"on_each_member's_sign": {"agree": 3, "disagree": 0}, "on_each_pair's_order": {"agree": 3, "disagree": 0}}, "r²SCAN against r²SCAN+rVV10": {"on_each_member's_sign": {"agree": 3, "disagree": 0}, "on_each_pair's_order": {"agree": 3, "disagree": 0}, "mean_difference": 10.5, "mean_absolute_difference_as_percent_of_the_mean_size": 6.8, "mean_absolute_difference_in_changes_between_members_as_percent_of_their_mean_size": 19.7}, "PBEsol against r²SCAN+rVV10": {"on_each_member's_sign": {"agree": 3, "disagree": 0}, "on_each_pair's_order": {"agree": 3, "disagree": 0}, "mean_difference": 1.0, "mean_absolute_difference_as_percent_of_the_mean_size": 1.7, "mean_absolute_difference_in_changes_between_members_as_percent_of_their_mean_size": 27.5}, "LDA against r²SCAN+rVV10": {"on_each_member's_sign": {"agree": 3, "disagree": 0}, "on_each_pair's_order": {"agree": 3, "disagree": 0}, "mean_difference": 0.767, "mean_absolute_difference_as_percent_of_the_mean_size": 0.9, "mean_absolute_difference_in_changes_between_members_as_percent_of_their_mean_size": 14.6}, "HSE06 against r²SCAN+rVV10": {"on_each_member's_sign": {"agree": 3, "disagree": 0}, "on_each_pair's_order": {"agree": 3, "disagree": 0}, "mean_difference": 27.8, "mean_absolute_difference_as_percent_of_the_mean_size": 18.0, "mean_absolute_difference_in_changes_between_members_as_percent_of_their_mean_size": 27.9}}}, {"quantity": "the barrier on the lowest free path found, in meV per formula unit", "methods_and_checks": ["DFT, from structures that the learned potential PET-MAD proposed. Each semilocal functional has its own relaxations, and any other method is a single point on those of r²SCAN+rVV10. A film is a bulk cell, strained from its own composition's stress-free polar phase. A barrier is its top over the starting state, so it leaves out the larger climb from any lower structure on the way. On a free path the rows of atoms needn't reverse in step, so its barrier depends on the cell's size. The main method is r²SCAN+rVV10. The other methods have only the saddle that is highest in the main one. Barriers have no measured values. The nearest checks against measurements follow, for r²SCAN+rVV10. The steepest slope of a uniform reversal's energy against its polarisation, on the route where it's least, against the coercive fields along c of (111) HfO2 films with Ce, Y or Zr: 7.7 times as large on 5 values (mark 50%). This missed our marks. Films switch by nuclei and moving walls."], "members": [{"member": "n = 0 (Hf16Zr16O64)", "r²SCAN+rVV10": 57.8, "r²SCAN": 62.1, "PBEsol": 57.2, "LDA": 57.0}, {"member": "n = 1 (Hf15Zr15Gd2O63)", "r²SCAN+rVV10": 40.5, "r²SCAN": 39.9, "PBEsol": 37.7, "LDA": 34.4, "HSE06": 38.1}, {"member": "n = 2 (Hf14Zr14Gd4O62)", "note": "Not every route had a reversed state to search towards.", "r²SCAN+rVV10": 60.8, "r²SCAN": 61.1, "PBEsol": 56.7, "LDA": 56.5, "HSE06": 61.4}]}, {"quantity": "the polarisation that reverses by the tetragonal structure, in μC/cm²", "methods_and_checks": ["DFT, from structures that the learned potential PET-MAD proposed. Each semilocal functional has its own relaxations, and any other method is a single point on those of r²SCAN+rVV10. A film is a bulk cell, strained from its own composition's stress-free polar phase. The nearest checks against measurements follow, for r²SCAN+rVV10. The polarisation by the tetragonal route, against spontaneous ones inferred from Y-doped HfO2 films: 12% off on 3 values (mark 20%). This met our marks. That polarisation, against √3 times the remanent one of (111) HfO2 films with Ce, Y or Zr: 2.1 times as large on 5 values (mark 20%); the changes are 46% off; 2 of 2 go the right way. This missed our marks. A remanent value counts only the part of a film that is polar and switches."], "members": [{"member": "n = 0 (Hf16Zr16O64)", "r²SCAN+rVV10": 53.8, "r²SCAN": 52.0, "PBEsol": 54.5, "LDA": 56.6}, {"member": "n = 1 (Hf15Zr15Gd2O63)", "r²SCAN+rVV10": 48.8, "r²SCAN": 47.0, "PBEsol": 49.3, "LDA": 51.1}, {"member": "n = 2 (Hf14Zr14Gd4O62)", "note": "No value, as the reversed state relaxed to a structure nearer to the tetragonal phase."}], "agreement": {"margin": 0.3, "all methods": {"on_each_member's_sign": {"agree": 2, "disagree": 0}, "on_each_pair's_order": {"agree": 1, "disagree": 0}}, "r²SCAN against r²SCAN+rVV10": {"on_each_member's_sign": {"agree": 2, "disagree": 0}, "on_each_pair's_order": {"agree": 1, "disagree": 0}, "mean_difference": -1.8, "mean_absolute_difference_as_percent_of_the_mean_size": 3.5, "mean_absolute_difference_in_changes_between_members_as_percent_of_their_mean_size": 0.0}, "PBEsol against r²SCAN+rVV10": {"on_each_member's_sign": {"agree": 2, "disagree": 0}, "on_each_pair's_order": {"agree": 1, "disagree": 0}, "mean_difference": 0.6, "mean_absolute_difference_as_percent_of_the_mean_size": 1.2, "mean_absolute_difference_in_changes_between_members_as_percent_of_their_mean_size": 4.0}, "LDA against r²SCAN+rVV10": {"on_each_member's_sign": {"agree": 2, "disagree": 0}, "on_each_pair's_order": {"agree": 1, "disagree": 0}, "mean_difference": 2.55, "mean_absolute_difference_as_percent_of_the_mean_size": 5.0, "mean_absolute_difference_in_changes_between_members_as_percent_of_their_mean_size": 10.0}}}, {"quantity": "the polarisation that reverses across the cation planes, in μC/cm²", "methods_and_checks": ["DFT, from structures that the learned potential PET-MAD proposed. Each semilocal functional has its own relaxations, and any other method is a single point on those of r²SCAN+rVV10. A film is a bulk cell, strained from its own composition's stress-free polar phase. The nearest checks against measurements follow, for r²SCAN+rVV10. The polarisation by the tetragonal route, against spontaneous ones inferred from Y-doped HfO2 films: 12% off on 3 values (mark 20%). This met our marks. That polarisation, against √3 times the remanent one of (111) HfO2 films with Ce, Y or Zr: 2.1 times as large on 5 values (mark 20%); the changes are 46% off; 2 of 2 go the right way. This missed our marks. A remanent value counts only the part of a film that is polar and switches."], "members": [{"member": "n = 0 (Hf16Zr16O64)", "r²SCAN+rVV10": 67.3, "r²SCAN": 68.5, "PBEsol": 66.9, "LDA": 66.8}, {"member": "n = 1 (Hf15Zr15Gd2O63)", "r²SCAN+rVV10": 66.0, "r²SCAN": 67.4, "PBEsol": 66.2, "LDA": 66.1}, {"member": "n = 2 (Hf14Zr14Gd4O62)", "r²SCAN+rVV10": 69.8, "r²SCAN": 70.2, "PBEsol": 69.9, "LDA": 71.5}], "agreement": {"margin": 0.3, "all methods": {"on_each_member's_sign": {"agree": 3, "disagree": 0}, "on_each_pair's_order": {"agree": 3, "disagree": 0}}, "r²SCAN against r²SCAN+rVV10": {"on_each_member's_sign": {"agree": 3, "disagree": 0}, "on_each_pair's_order": {"agree": 3, "disagree": 0}, "mean_difference": 1.0, "mean_absolute_difference_as_percent_of_the_mean_size": 1.5, "mean_absolute_difference_in_changes_between_members_as_percent_of_their_mean_size": 26.3}, "PBEsol against r²SCAN+rVV10": {"on_each_member's_sign": {"agree": 3, "disagree": 0}, "on_each_pair's_order": {"agree": 3, "disagree": 0}, "mean_difference": -0.0333, "mean_absolute_difference_as_percent_of_the_mean_size": 0.3, "mean_absolute_difference_in_changes_between_members_as_percent_of_their_mean_size": 15.8}, "LDA against r²SCAN+rVV10": {"on_each_member's_sign": {"agree": 3, "disagree": 0}, "on_each_pair's_order": {"agree": 3, "disagree": 0}, "mean_difference": 0.433, "mean_absolute_difference_as_percent_of_the_mean_size": 1.1, "mean_absolute_difference_in_changes_between_members_as_percent_of_their_mean_size": 57.9}}}]}